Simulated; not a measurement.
{"formula": "CrGeVO6", "space_group": "P4_2nm", "property": "lattice thermal conductivity", "of": {"temperature_K": 300}, "method": {"name": "the phonons' Boltzmann equation with three-phonon, four-phonon and isotope scattering but none by spins, and wave-like tunnelling between branches, on forces from r²SCAN+U", "program": "The DFT code, phono3py 4.13 and FourPhonon 1.3, with our own scripts for the force constants", "known_error": "In our test of r²SCAN near 300 K on 44 crystals that are bonded in three dimensions, it lay typically 13% above single crystals' measured values and 50% above polycrystals', and one in ten was off by a factor of 2. None of those was a metal or a magnet, or held hydrogen."}, "notes": ["The conductivity is a mean over directions, for the perfect lattice as it is at 0 K, whether or not that survives to this temperature.", "The force constants were fitted to the forces in 38 randomly displaced supercells, with Born charges found by perturbation theory with PBEsol+U, on the crystal as relaxed in that, with a U of 2.8 eV on Cr and 2.4 eV on V.", "The forces are those of the antiferromagnetic state that was calculated, at 0 K. Heat that the spins carry is left out, and so is their scattering of phonons. That scattering would lower the lattice's part, above all where the spins are disordered. In our test at 300 K, MnF₂, MnO and MnTe, and NiO and Fe₂O₃ with a U, came out at 0.7 to 1.4 times their measured conductivities, but Cr₂O₃ at 3.4 times.", "The strongest bonds set the cubic forces' share, which says little of a loosely held atom.", "The carriers' medians are weighted by the heat that each mode carries, and that of the free path needn't be the product of the other two. These medians follow whichever modes still carry the heat, so more scattering can raise them.", "Branches are counted from the lowest at each wavevector.", "The phonons' mesh has 405 wavevectors, and a listed mode's share of the heat is that of all its equivalent wavevectors together. The modes nearest Γ also stand for the longer waves that the mesh misses, so their shares, and those of the lowest frequencies, depend on the mesh.", "Tunnelling between branches is in the conductivity, and is left out of the shares of the heat and of the medians.", "The crystal is taken as perfectly ordered, and any mixing of its elements on one kind of site, as in a solid solution, would usually lower the conductivity, and greatly if their masses differ widely.", "The heat capacity and the diffusivity too are the vibrations' alone.", "Wavevectors q are in the reciprocal axes of the conventional cell.", "The remaining notes are on the crystal's structure and ground state.", "In our tests on oxides, the gap in r²SCAN with a U missed measured ones by 0.5 eV on average, and was about as often too wide as too narrow.", "r²SCAN+U can choose the wrong magnetic order, or give one to a crystal that really has none."], "values": {"conductivity_W_per_m_K": 10, "conductivity_by_axis_W_per_m_K": {"a": 10, "b": 10, "c": 9.8}, "isotopically_pure_conductivity_W_per_m_K": 10, "conductivity_in_100_nm_grains_W_per_m_K": 7.1, "conductivity_by_axis_within_one_100_nm_grain_W_per_m_K": {"a": 7.3, "b": 7.3, "c": 6.7}, "frequency_below_which_heat_is_carried_in_100_nm_grains_cm-1": {"50%": 141, "90%": 331}, "percent_of_heat_by_the_lowest_three_branches_in_100_nm_grains": 47, "lattice_thermal_diffusivity_mm2_per_s": 3.3, "isochoric_heat_capacity_MJ_per_m3_K": 3.04, "heat_carriers": {"median_free_path_nm": 24, "median_speed_km_per_s": 4.3, "median_lifetime_ps": 4.6, "percent_of_heat_capacity_that_carries_half_the_heat": 0.84}, "frequency_below_which_heat_is_carried_cm-1": {"50%": 107, "90%": 291}, "percent_of_heat_by_frequency_cm-1": {"0 to 50": 11, "50 to 100": 36, "100 to 150": 19, "150 to 200": 12, "200 to 250": 7, "250 to 300": 5, "300 to 350": 4, "350 to 400": 3, "over 400": 3}, "percent_of_heat_by_branch": {"1": 26, "2": 17, "3": 17, "4": 6, "5": 10, "6": 2, "7 to 54": 23}, "modes_that_carry_the_most_heat": [{"branch": 3, "at": "q = (0, 0, 1/5)", "equivalent_wavevectors": 2, "frequency_cm-1": 76, "speed_km_per_s": 9.8, "lifetime_ps": 29, "percent_of_heat": 6.0}, {"branch": 1, "at": "q = (1/9, 0, 0)", "equivalent_wavevectors": 4, "frequency_cm-1": 40, "speed_km_per_s": 4.8, "lifetime_ps": 42, "percent_of_heat": 4.6}, {"branch": 1, "at": "q = (1/9, 0, 1/5)", "equivalent_wavevectors": 8, "frequency_cm-1": 53, "speed_km_per_s": 4.5, "lifetime_ps": 28, "percent_of_heat": 4.5}, {"branch": 3, "at": "q = (1/9, 0, 0)", "equivalent_wavevectors": 4, "frequency_cm-1": 62, "speed_km_per_s": 7.3, "lifetime_ps": 18, "percent_of_heat": 4.5}, {"branch": 2, "at": "q = (1/9, 1/9, 0)", "equivalent_wavevectors": 4, "frequency_cm-1": 56, "speed_km_per_s": 4.7, "lifetime_ps": 34, "percent_of_heat": 2.9}, {"branch": 2, "at": "q = (1/9, 0, 0)", "equivalent_wavevectors": 4, "frequency_cm-1": 55, "speed_km_per_s": 6.5, "lifetime_ps": 13, "percent_of_heat": 2.7}, {"branch": 1, "at": "q = (1/9, 1/9, 0)", "equivalent_wavevectors": 4, "frequency_cm-1": 36, "speed_km_per_s": 3.1, "lifetime_ps": 65, "percent_of_heat": 2.6}, {"branch": 2, "at": "q = (1/9, 1/9, 1/5)", "equivalent_wavevectors": 8, "frequency_cm-1": 77, "speed_km_per_s": 5.3, "lifetime_ps": 13, "percent_of_heat": 2.5}], "heat_capacity_weighted_anharmonic_linewidth_percent_of_frequency": 2.0, "cubic_forces_at_classical_thermal_displacements_percent_of_harmonic": 13, "four_phonon_percent_of_heat_carrying_phonons_scattering": 6, "tunnelling_percent_of_conductivity": 8}, "structure": {"cell": {"a": 4.488, "c": 8.626}, "sites": [["Cr", "2a", 0, 0, 0], ["Ge", "2a", 0, 0, 0.3323], ["V", "2a", 0, 0, 0.672], ["O", "4c", 0.1883, 0.1883, 0.4992], ["O", "4c", 0.1975, 0.1975, 0.1714], ["O", "4c", 0.1994, 0.1994, 0.8222]], "relaxed_in": "r²SCAN+U (U = 1 eV on Cr and 1 eV on V)", "starting_structure": "a calculated one from the Alexandria database"}, "ground_state": {"method": "r²SCAN+U", "program": "dft", "energy_above_hull_meV_per_atom": 58, "magnetic_order": "antiferromagnetic"}, "notes_on_the_results": {"notes": ["The conductivity would be 5% higher without four-phonon scattering, and 1% higher in the relaxation-time approximation.", "Our own correction for the longest sound waves, which phono3py's mesh samples poorly, gives 14% of the conductivity.", "The grains' walls are taken to scatter every phonon. The conductivity in grains includes 0.78 W/(m K) of tunnelling, which was calculated again with the walls' scattering added to the modes' widths. The values by axis within one grain include tunnelling.", "Tunnelling isn't calculated again for the mean values without four-phonon scattering and with one isotope of each element, but is held at 0.77 W/(m K).", "By the fitted force constants, the lowest optical mode at Γ is 91 cm⁻¹, moving the atoms mostly perpendicular to c, with 52% of its kinetic energy on Ge and 41% on V; and the lowest mode of the waves that double the cell, at Z, is 64 cm⁻¹, moving the atoms mostly perpendicular to c, with 40% of its kinetic energy on Ge, 29% on V and 22% on O. A mode can be low because its atoms are heavy, so these shares needn't show which atom is held most loosely.", "A separate calculation of its harmonic spectrum, by frozen waves, found no imaginary mode at its own wavevectors."]}, "run_times": {"this_property": ["Drawing of randomly displaced supercells: 4 s on 4 vCPUs (AMD EPYC).", "r²SCAN+U single point, 44 runs (spin-polarised): from 46 s (144 atoms, 4 k-points) to 4.6 min (180 atoms, 12 k-points) on 16 vCPUs (AMD EPYC), summing to 71 min.", "PBEsol+U single point (36 atoms, 32 k-points, spin-polarised): 15 s on 4 vCPUs (AMD EPYC).", "PBEsol+U single point, 2 runs (36 atoms, spin-polarised): 22 s (6×6×6 k-mesh) and 24 s (147 k-points) on 16 vCPUs (AMD EPYC).", "PBEsol+U relaxation (36 atoms, 75 k-points, spin-polarised, 5 steps): 22 s on 16 vCPUs (AMD EPYC).", "PBEsol+U single point with band energies, 2 runs (36 atoms, 147 k-points, spin-polarised): 21 s (bands at 3 k-points) and 50 s (bands at 58 k-points) on 16 vCPUs (AMD EPYC).", "PBEsol+U DFPT permittivity and Born charges with their ground state (36 atoms, 75 k-points, further k-points of its own for the field's response, spin-polarised): 2.0 min on 16 vCPUs (AMD EPYC).", "phono3py and FourPhonon, phonon Boltzmann transport with three-phonon scattering and randomly sampled four-phonon processes, after a fit of force constants to given forces (18 atoms, 405 three-phonon q-points): 3.5 min on 16 vCPUs (AMD EPYC).", "Together these used 21 vCPU-hours."]}}